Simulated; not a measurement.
{"formula": "C3H3O2N4I", "space_group": "P-1", "property": "electric field gradients and quadrupole couplings", "method": {"name": "r²SCAN+rVV10", "program": "dft", "known_error": "In our tests on 74 crystals, 83 quadrupole couplings of various elements lay typically 10% from the measured ones, and within 25% four times in five, though small ones can be far off."}, "notes": ["The gradients are for atoms at rest. Vzz is the tensor's principal value of largest size. A coupling is the size of eQVzz/h, for the isotope's tabulated quadrupole moment Q (Stone, IAEA, INDC(NDS)-0833, 2021). A site's number counts its element's sites in the structure's order.", "Spin–orbit coupling is left out, which can move the gradients at and beside I. In our tests it moved some heavy elements' by next to nothing, and Bi's in Bi₂Se₃ by over half.", "Our tests had no ²H, and no ¹⁴N in a molecule. Where water or a CH₃, NH₃ or NH₄ group turns, a measured coupling is an average, and can be far smaller.", "The remaining notes are on the crystal's structure and ground state.", "In a crystal of molecules, the gap in r²SCAN+rVV10 was typically 35 to 45% narrower than by G₀W₀ in our tests."], "structure": {"cell": {"a": 6.818, "b": 7.135, "c": 7.844, "alpha": 70.89, "beta": 64.19, "gamma": 84.54}, "sites": [["C", "2i", 0.1853, 0.2748, 0.4248], ["C", "2i", 0.2441, 0.1472, 0.7389], ["C", "2i", 0.2685, 0.9533, 0.8417], ["H", "2i", 0.0144, 0.3106, 0.4867], ["H", "2i", 0.2173, 0.2106, 0.3079], ["H", "2i", 0.2914, 0.407, 0.3666], ["O", "2i", 0.2609, 0.9959, 0.1186], ["O", "2i", 0.3163, 0.702, 0.0846], ["N", "2i", 0.2278, 0.126, 0.5808], ["N", "2i", 0.2409, 0.9343, 0.5856], ["N", "2i", 0.2663, 0.8303, 0.7439], ["N", "2i", 0.2846, 0.8785, 0.0265], ["I", "2i", 0.2411, 0.4184, 0.78]], "relaxed_in": "r²SCAN+rVV10", "starting_structure": "a measured one from the Crystallography Open Database"}, "values": {"sites": {"C1": {"Vzz_1e21_V_per_m2": 4.29, "asymmetry": 0.1}, "C2": {"Vzz_1e21_V_per_m2": -1.44, "asymmetry": 0.1}, "C3": {"Vzz_1e21_V_per_m2": 1.76, "asymmetry": 0.35}, "H1": {"Vzz_1e21_V_per_m2": 2.71, "asymmetry": 0.08, "isotope": "2H", "quadrupole_coupling_size_MHz": 0.187, "highest_NQR_line_MHz": 0.144}, "H2": {"Vzz_1e21_V_per_m2": 2.74, "asymmetry": 0.08, "isotope": "2H", "quadrupole_coupling_size_MHz": 0.189, "highest_NQR_line_MHz": 0.146}, "H3": {"Vzz_1e21_V_per_m2": 2.73, "asymmetry": 0.08, "isotope": "2H", "quadrupole_coupling_size_MHz": 0.189, "highest_NQR_line_MHz": 0.145}, "O1": {"Vzz_1e21_V_per_m2": -22.0, "asymmetry": 0.75, "isotope": "17O", "quadrupole_coupling_size_MHz": 13.6, "highest_NQR_line_MHz": 3.75}, "O2": {"Vzz_1e21_V_per_m2": -22.3, "asymmetry": 0.66, "isotope": "17O", "quadrupole_coupling_size_MHz": 13.8, "highest_NQR_line_MHz": 3.86}, "N1": {"Vzz_1e21_V_per_m2": -5.0, "asymmetry": 0.71, "isotope": "14N", "quadrupole_coupling_size_MHz": 2.47, "highest_NQR_line_MHz": 2.29}, "N2": {"Vzz_1e21_V_per_m2": -8.58, "asymmetry": 0.8, "isotope": "14N", "quadrupole_coupling_size_MHz": 4.24, "highest_NQR_line_MHz": 4.03}, "N3": {"Vzz_1e21_V_per_m2": -8.52, "asymmetry": 0.23, "isotope": "14N", "quadrupole_coupling_size_MHz": 4.21, "highest_NQR_line_MHz": 3.4}, "N4": {"Vzz_1e21_V_per_m2": -1.55, "asymmetry": 0.48, "isotope": "14N", "quadrupole_coupling_size_MHz": 0.764, "highest_NQR_line_MHz": 0.664}, "I": {"Vzz_1e21_V_per_m2": 137, "asymmetry": 0.15, "Vzz_axis": "towards a neighbouring C", "isotope": "127I", "quadrupole_coupling_size_MHz": 2283, "highest_NQR_line_MHz": 682}}}, "ground_state": {"method": "r²SCAN+rVV10", "program": "dft", "energy_above_hull_meV_per_atom": 571, "magnetic_order": "none"}, "notes_on_the_results": {"notes": ["By Löwdin's projections, I's p orbital along the axis of Vzz holds 0.94 electrons, and the two across it 1.91 each on average. These counts move charge from anions to cations, so they compare only between sites with like neighbours, and to about 0.03 electron. In our tests such counts followed large changes of a gradient, but not always those of about 10%."]}, "run_times": {"this_property": ["r²SCAN+rVV10 single point with electric field gradients (26 atoms, 144 k-points): 17 s on 16 vCPUs (AMD EPYC).", "r²SCAN+rVV10 single point (26 atoms, 144 k-points): 23 s on 16 vCPUs (AMD EPYC).", "Together these used 11 vCPU-minutes."]}}